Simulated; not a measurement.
{"film": "amorphous In–Ga–Zn oxide (In:Ga:Zn = 1:2:1)", "defect": "one added H", "method": "Plane-wave PAW DFT in VASP 6.6.1, with the potentials In_d, Ga_d_GW, Zn, O and H, at 450 eV, in a periodic amorphous cell of about 72 metal atoms, made self-consistent at the one k-point (¼, ¼, ¼). Each run begins with a rough one in PBEsol, which in a charged cell gives a BRMIX warning, as it starts from neutral atoms. Every run is a single point at a structure that r²SCAN relaxed in our DFT code, in a cell that a learned potential had quenched. A defect's structure is a minimum from a search about one site. It needn't be the lowest there, nor its charge the stable one. The cell has one defect for about 100 O, and a uniform background cancels any charge. Its O are matched to the perfect film's by the least movement, which also names any vacant site, and a distance from the defect is from the nearest of that site and its H. r²SCAN and LAK are meta-GGAs, and HSE06 is a screened hybrid. A quadrupole coupling, as NMR sees it, is C_Q = eQV_zz/h, where V_zz is the largest principal value in size of the electric field gradient at the nucleus, with the atoms at rest and no spin. η is that tensor's asymmetry, from 0 to 1, and near 1 the sign of C_Q means little. Q is 2.85783 for ²H, −25.58 for ¹⁷O, 772 for ¹¹⁵In, 107 for ⁷¹Ga and 122 for ⁶⁷Zn, in mb (Pyykkö, Mol. Phys. 116, 1328, 2018), the last good to 8%. The cores are frozen, so their polarisation is left out. The atoms described are any H, any hydroxyl's O, the nearest metal to any H on metal and, where electrons are trapped, the nearby metal or pair of metals whose spheres gain most s electrons in r²SCAN. Beside an H, those must also match the metals that hold the electrons in our DFT code. If that leaves no O or no metal, the most changed one is added, which is that within 4 Å whose 1s level the defect moves most, up or down. In, Ga and Zn count as bonded to O within 2.65, 2.35 and 2.5 Å, and to H within 2.45, 2.2 and 2.25, and H to O within 1.3.", "film's_making": "The film is modelled by 8 cubic, periodic and stoichiometric cells of 171 atoms, with no surface and no hydrogen of their own. A learned potential cooled each from a melt, at 10 K/ps from 1,900 to 700 K, at no pressure. r²SCAN relaxed the cells to zero pressure, though a cube keeps a shear stress of about 1 GPa, and aged them: it put a vacancy (neutral, and +2) or a proton at each O, or a hydride beside each metal atom, relaxed, undid that and relaxed again, and kept any form that was over 0.04 eV lower with no O–O or metal–metal bond. A wider search can still find lower ones. A sputtered or ALD film isn't made so, and its structure may differ.", "known_errors": "Against PySCF's r²SCAN with all electrons in 11 small molecules, the gradients at In, Ga and Zn were on average 10 to 12% too small with the usual potentials, and 2 to 4% with semicore ones, which free the next s and p shells. With either they were about 4% too small at O, and 3% too large at H. In four cells of amorphous InGaZnO₄, semicore potentials raised In's by 10%, Ga's by 9% and Zn's by 4%. No value here is corrected for that. In five defects' cells with the usual potentials, a cutoff of 600 eV or four k-points moved an element's in r²SCAN by under 1% on average. No larger cell was tried, and no second code has repeated a film.", "lab_check": "Against seven measured couplings of Zn, Ga and O in crystalline oxides and hydroxides, r²SCAN's median miss was 20%, which misses our bar of 15%, LAK's 20% and HSE06's 18%. r²SCAN's were 20 to 26% too small at three Ga, 43% at the one Zn, and up to 17% too large at three O. With semicore potentials, which we tried afterwards, its median miss was 18%. We found none at In or H, or in a film.", "series": "Quadrupole couplings: added H atoms in amorphous In–Ga–Zn oxide (In:Ga:Zn = 1:2:1)", "cell": {"name": "cell 1, site 118", "atoms_with_no_defect": "In18 Ga36 Zn18 O99", "side_Å": 12.86, "film's_density_g/cm³": 5.66}, "charge": "−1", "hydrogen_is": "H on metal", "atoms_within_4_Å_of_the_defect_or_described_below,_by_their_numbers_in_this_cell,_xyz_in_Å": "H 171: 0.00 0.00 0.00; Ga 26: 0.67 -0.59 -1.30; Zn 66: -1.27 -1.21 1.07; O 155: 0.10 -0.21 2.38; O 161: -1.83 -1.54 -0.82; O 135: 0.09 1.79 -1.98; Ga 35: 0.16 1.70 2.15; O 88: 2.35 0.33 -1.49; O 72: 1.65 -2.10 -0.91; O 118: 1.73 2.20 0.89; Ga 32: 2.90 0.95 0.17; O 145: -0.87 2.79 1.00; O 81: -0.01 -1.05 -2.94; Ga 19: 1.73 -1.16 2.44; O 169: -3.12 0.18 1.00; Ga 40: -3.26 -0.38 -0.99; In 10: 0.43 3.38 -0.55; O 86: 3.10 -0.19 1.63; O 116: 1.36 -2.80 1.73; Zn 64: -2.70 2.10 1.15; O 115: -3.02 1.43 -1.68; Ga 53: -1.60 -2.04 -2.73; O 149: -1.52 -2.87 1.97; Ga 24: -1.53 2.24 -2.69; O 148: -1.61 1.66 3.11", "about_this_form": ["This form came from a search for H on metal, which usually isn't the lowest at this charge: in r²SCAN a hydroxyl beside a metal–metal bond is often lower.", "The film doesn't go back once this defect is undone, so its changes include a lasting rearrangement."], "nuclei": [{"nucleus": "²H of atom 171", "is": "an H on metal", "neighbours_(and_how_many_O_each_metal_has)": "Ga at 1.58 Å (3 O), Zn at 2.05 Å (4 O); nearest O at 2.40 and 2.52 Å", "C_Q_MHz": {"r²SCAN": 0.072, "LAK": 0.075, "HSE06": 0.073}, "η": {"r²SCAN": 0.21, "LAK": 0.21, "HSE06": 0.21}}, {"nucleus": "¹⁷O of atom 155", "is": "the most changed O within 4 Å", "neighbours_(and_how_many_O_each_metal_has)": "Ga at 1.89 Å (4 O), Ga at 1.93 Å (5 O), Zn at 2.15 Å (4 O), Zn at 2.22 Å (4 O)", "from_the_defect_Å": 2.39, "in_the_perfect_film": "Ga at 1.85 Å (4 O), Ga at 1.85 Å (5 O), Zn at 1.96 Å (4 O)", "moved_from_there_Å": 0.62, "in_the_perfect_film_in_r²SCAN": {"C_Q_MHz": 4.7, "η": 0.45}, "C_Q_MHz": {"r²SCAN": 2.66, "LAK": 2.56, "HSE06": 2.75}, "η": {"r²SCAN": 0.81, "LAK": 0.79, "HSE06": 0.84}}, {"nucleus": "⁷¹Ga of atom 26", "is": "the nearest metal to an H on metal", "neighbours": "O at 1.84, 1.85 and 1.92 Å; H at 1.58 Å; nearest metal Zn at 3.00 Å", "from_the_defect_Å": 1.58, "in_the_perfect_film": "O at 1.86, 1.87, 1.92, 1.98 and 2.28 Å; nearest metal Zn at 3.04 Å", "moved_from_there_Å": 0.21, "in_the_perfect_film_in_r²SCAN": {"C_Q_MHz": -12.8, "η": 0.65}, "C_Q_MHz": {"r²SCAN": -22.9, "LAK": -23.0, "HSE06": -23.3}, "η": {"r²SCAN": 0.82, "LAK": 0.82, "HSE06": 0.83}}], "other_atoms_within_4_Å": {"columns": "the atom (and its neighbours), its distance from the defect in Å, C_Q in MHz in the perfect film in r²SCAN, the same here in r²SCAN, LAK and HSE06, and η here in r²SCAN", "rows": ["Zn 66 (4 O and 1 H, was 4 O) 2.05 24.9 30.0 30.6 30.4 0.46", "O 161 (Ga2Zn) 2.52 -5.31 5.10 4.77 5.26 0.46", "O 135 (In2Ga, was In2Ga2) 2.67 -1.85 -2.87 -2.74 -2.99 0.98", "Ga 35 (5 O) 2.75 15.0 -15.7 -15.9 -16.3 0.74", "O 88 (InGa2Zn) 2.80 -2.25 -2.58 -2.51 -2.65 0.64", "O 72 (Ga2Zn) 2.82 4.26 4.53 4.21 4.73 0.43", "O 118 (InGa2Zn) 2.93 2.85 -2.69 -2.58 -2.76 0.49", "Ga 32 (4 O) 3.06 10.8 -13.5 -13.4 -13.9 0.96", "O 145 (InGaZn2) 3.09 1.65 -1.88 -1.85 -1.92 0.81", "O 81 (InGa2) 3.13 4.48 4.75 4.43 4.99 0.16", "Ga 19 (4 O) 3.21 11.1 -8.2 -8.1 -8.5 0.74", "O 169 (InGaZn2) 3.28 3.63 -3.62 -3.41 -3.86 0.92", "Ga 40 (5 O) 3.43 -17.9 -20.1 -20.2 -21.0 0.09", "In 10 (6 O) 3.45 159 246 244 258 0.44", "O 86 (Ga2Zn) 3.51 5.17 5.79 5.43 5.98 0.63", "O 116 (Ga3) 3.56 5.31 5.33 5.04 5.51 0.59", "Zn 64 (4 O) 3.61 38.1 35.6 36.3 36.0 0.34", "O 115 (Ga3) 3.74 4.89 5.61 5.36 5.75 0.17", "Ga 53 (5 O, was 4 O) 3.77 21.4 14.1 14.3 14.6 0.34", "O 149 (InGaZn) 3.79 5.76 5.60 5.27 5.78 0.18", "Ga 24 (5 O) 3.81 -11.3 -8.9 -9.0 -9.3 0.62", "O 148 (InGaZn2) 3.87 -2.48 -2.57 -2.42 -2.72 0.63"]}, "run_times": ["r²SCAN ground state, with core levels and field gradients, in VASP, 2 runs (171 to 172 atoms): 694 to 1,039 s each on 16 vCPUs (AMD EPYC).", "LAK ground state, with core levels and field gradients, in VASP (172 atoms): 850 s on 16 vCPUs (Intel Xeon).", "HSE06 ground state, with core levels and field gradients, in VASP (172 atoms): 4,333 s on 16 vCPUs (AMD EPYC)."]}